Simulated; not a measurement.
{"formula": "LiMgAuS2", "space_group": "Pccm", "property": "electric field gradients and quadrupole couplings", "method": {"name": "r²SCAN", "program": "dft", "known_error": "These runs use's own PAW data, which differ from the ground state's."}, "notes": ["The gradients are for atoms at rest. Vzz is the tensor's principal value of largest size. A coupling is the size of eQVzz/h, for the isotope's tabulated quadrupole moment Q (Stone, IAEA, INDC(NDS)-0833, 2021).", "Spin–orbit coupling is left out, which can move the gradients at and beside Au. In our tests it moved some heavy elements' by next to nothing, and Bi's in Bi₂Se₃ by over half.", "The remaining notes are on the crystal's structure and ground state.", "The gap in r²SCAN is typically 20 to 30% too narrow, by our tests.", "With spin–orbit coupling a gap in r²SCAN is usually too narrow, so it needn't be nearer the real one than the gap without."], "values": {"sites": {"Li": {"Vzz_1e21_V_per_m2": -0.05, "asymmetry": 0.79, "isotope": "7Li", "quadrupole_coupling_size_MHz": 0.048, "highest_NQR_line_MHz": 0.026}, "Mg": {"Vzz_1e21_V_per_m2": 1.07, "asymmetry": 0.48, "isotope": "25Mg", "quadrupole_coupling_size_MHz": 5.17, "highest_NQR_line_MHz": 1.49}, "Au": {"Vzz_1e21_V_per_m2": -60.7, "asymmetry": 0.33, "Vzz_axis": "towards a neighbouring S", "isotope": "197Au", "quadrupole_coupling_size_MHz": 803, "highest_NQR_line_MHz": 409}, "S": {"Vzz_1e21_V_per_m2": 7.84, "asymmetry": 0.39, "isotope": "33S", "quadrupole_coupling_size_MHz": 13.2, "highest_NQR_line_MHz": 6.74}}}, "structure": {"cell": {"a": 5.155, "b": 6.021, "c": 6.478}, "sites": [["Li", "2e", 0, 0, 0.25], ["Mg", "2h", 0.5, 0.5, 0.25], ["Au", "2d", 0.5, 0, 0], ["S", "4q", 0.2165, 0.2966, 0]], "relaxed_in": "r²SCAN", "starting_structure": "a calculated one from the Alexandria database"}, "ground_state": {"method": "r²SCAN", "program": "dft", "energy_above_hull_meV_per_atom": 80, "magnetic_order": "none"}, "notes_on_the_results": {"notes": ["By Löwdin's projections in the DFT code, Au's d orbitals hold 9.70 electrons, and dxy + dx²−y² − (dxz + dyz)/2 − dz² is +0.24, with z along the axis of Vzz. These counts move charge from anions to cations, so they compare only between sites with like neighbours, and to about 0.03 electron. A positive imbalance makes Vzz more positive, but uneven p orbitals, which aren't counted, often outweigh it.", "The gradient at Au is less sure than the known error says. Those of linear gold(I) were 11 to 38% too small, and those of square-planar gold(III) up to 1.9 mm/s off, most of all where the measured one is near zero."]}, "run_times": {"this_property": ["r²SCAN single point with electric field gradients (10 atoms, 200 k-points): 22 s on 4 vCPUs (Intel Xeon).", "r²SCAN single point (10 atoms, 200 k-points): 6 s on 4 vCPUs (AMD EPYC).", "Together these used 1.9 vCPU-minutes."]}}